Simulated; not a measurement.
{"series": "NH₂ on the dangling bonds in a stack of HfO₂/SiO₂ on Si₀.₇₅Ge₀.₂₅(001)", "what_changes": "the site", "about": "These values are gathered from the members' own records, and the series may have further members that aren't given here. A pair of members is compared in the methods that have both. The methods disagree on it if two put it in opposite orders, each by more than any stated margin, and it's otherwise too close to tell if one is within that margin. Signs are counted likewise. A percentage is null where the mean size is within the margin. Agreement between methods doesn't show that they're right.", "quantities": [{"quantity": "the binding energy against the free atoms or radicals, in eV, with the Fermi level at mid-gap in Si₀.₇₅Ge₀.₂₅", "methods_and_checks": ["Plane-wave PAW DFT, with waves that fade out about a cutoff of 510 eV and end at 561, the one k-point (¼, ¼, ¼) and 0.01 eV of Gaussian smearing. The meta-GGA r²SCAN and the screened hybrid HSE06 each relaxed all the atoms, at a fixed lattice. The learned potential PET-MAD proposed the forms. Each defect is in its lowest held charge, and a group such as OH is whole unless a note says otherwise. A layer's band edges are calculated apart, in the same functional on a k-mesh, and lined up by the potential at its inner atoms. They are the bulk material's, and lack a thin layer's confinement, though a monolayer's are those of the lone sheet. A crystal's have r²SCAN's shift from spin–orbit coupling, which nothing else has, and a glass's lie in the tails of its bands. Against 10 measured activation energies of H₂'s reaction with dangling bonds and of the H's loss, with zero-point terms, HSE06 was 0.35 eV off on average (16% of their size). That missed our marks, but beat predicting no change between like cases. The others' mean misses were: HISS 0.36 eV (17%), r²SCAN 0.39 eV (18%). At the Si and Ge of a channel, its barriers counted from H₂ in the gas were on average 0.33 eV too low (21%), and its energies to free an H atom 0.48 eV too high (18%). Some of the measured barriers count from H₂ dissolved in the oxide, which could move that first error by 0.1 eV (6%) either way. Those are all in Si, SiGe, SiC or SiO₂, and no other material's, passivant's or step's energy was checked. r²SCAN's anharmonic X–H stretches were on average 2.6% from 12 measured ones, some of them on free surfaces. That failed our check, as it did no better between like cases than predicting no change. Against 10 measured levels of dangling bonds at Si and SiC under SiO₂, HSE06 was 0.58 eV off on average (28% of the gap). That failed our check, as it did no better between like cases than predicting no change. On Si its +1/0 levels were on average 0.31 eV too low (28%), and its 0/−1 levels 0.13 eV too high (12%). On SiC those of a C adatom over a second-layer C, which may not be the measured centre, were 2.01 eV too high (62%). Against 46 measured levels of main-group defects in bulk crystals, placed in the middle of such stacks' channels, HSE06 gave a value for 43, and was 0.13 eV off on average (7% of the gap). That missed our marks, but beat predicting no change between like cases. Against 24 measured levels of transition metals placed likewise, HSE06 was 0.18 eV off on average (13% of the gap). That passed our check. Against 9 measured levels in insulators, which are less surely assigned, HSE06 gave a value for 7, and was 0.54 eV off on average (8% of the insulator's calculated gap), mostly too low. That missed our marks, but beat predicting no change between like cases. Against 36 measured valence offsets at insulators, HSE06 was 0.73 eV off on average (36% of their size), mostly too low. That missed our marks, but beat predicting no change between like cases. HSE06's isotropic hyperfine couplings were a median of 22% from 9 measured ones. That missed our marks, but beat predicting no change between like cases. For HfO₂/SiO₂ on Si₀.₇₅Ge₀.₂₅(001), the HSE06 barrier for holes from amorphous HfO₂ into amorphous SiO₂, as a mean over its interfaces, is 0.54 eV (53%) under the median of 2 laboratories' measurements. "], "members": [{"member": "a dangling bond on Si, backed by one Ge, one O and one Si, at H102, 0.6 Å into the Si₀.₇₅Ge₀.₂₅ from interface 1, the upper (001) face of Si₀.₇₅Ge₀.₂₅ under SiO₂", "note": "The stack was built round an H atom at this site, so a larger passivant may have less room than one that was there as the insulator grew.", "HSE06": 3.86, "HISS": 3.97, "r²SCAN": 3.94}, {"member": "a dangling bond on Si, backed by two Ge and one O, at H114, 0.4 Å into the Si₀.₇₅Ge₀.₂₅ from interface 4, the lower (001) face of Si₀.₇₅Ge₀.₂₅ under SiO₂", "note": "The stack was built round an H atom at this site, so a larger passivant may have less room than one that was there as the insulator grew.", "HSE06": 4.28, "HISS": 4.38, "r²SCAN": 4.3}, {"member": "a dangling bond on Si, backed by two Ge and one Si, at H116, 0.6 Å into the Si₀.₇₅Ge₀.₂₅ from interface 4, the lower (001) face of Si₀.₇₅Ge₀.₂₅ under SiO₂", "note": "The stack was built round an H atom at this site, so a larger passivant may have less room than one that was there as the insulator grew. In HSE06 the passivant isn't only a cap, as it also bonds to other atoms: in charge 0, Si131. Such a charge's energies aren't those of one bond.", "HSE06": 3.22, "HISS": 3.25, "r²SCAN": 3.25}, {"member": "a dangling bond on Si, backed by two Si and one Ge, at H104, 0.5 Å into the Si₀.₇₅Ge₀.₂₅ from interface 1, the upper (001) face of Si₀.₇₅Ge₀.₂₅ under SiO₂", "note": "The stack was built round an H atom at this site, so a larger passivant may have less room than one that was there as the insulator grew.", "HSE06": 3.88, "HISS": 3.95, "r²SCAN": 3.88}], "agreement": {"margin": 0.05, "all methods": {"on_each_member's_sign": {"agree": 4, "disagree": 0}, "on_each_pair's_order": {"agree": 5, "disagree": 0, "too_close_to_tell": 1}}, "HISS against HSE06": {"on_each_member's_sign": {"agree": 4, "disagree": 0}, "on_each_pair's_order": {"agree": 5, "disagree": 0, "too_close_to_tell": 1}, "mean_difference": 0.0775, "mean_absolute_difference_as_percent_of_the_mean_size": 2.0, "mean_absolute_difference_in_changes_between_members_as_percent_of_their_mean_size": 8.4}, "r²SCAN against HSE06": {"on_each_member's_sign": {"agree": 4, "disagree": 0}, "on_each_pair's_order": {"agree": 5, "disagree": 0, "too_close_to_tell": 1}, "mean_difference": 0.0325, "mean_absolute_difference_as_percent_of_the_mean_size": 0.9, "mean_absolute_difference_in_changes_between_members_as_percent_of_their_mean_size": 7.8}}}, {"quantity": "the energy that passivation takes up, in eV, with atoms exchanged with their elements and the Fermi level at mid-gap in Si₀.₇₅Ge₀.₂₅", "methods_and_checks": ["Plane-wave PAW DFT, with waves that fade out about a cutoff of 510 eV and end at 561, the one k-point (¼, ¼, ¼) and 0.01 eV of Gaussian smearing. The meta-GGA r²SCAN and the screened hybrid HSE06 each relaxed all the atoms, at a fixed lattice. The learned potential PET-MAD proposed the forms. Each defect is in its lowest held charge, and a group such as OH is whole unless a note says otherwise. A layer's band edges are calculated apart, in the same functional on a k-mesh, and lined up by the potential at its inner atoms. They are the bulk material's, and lack a thin layer's confinement, though a monolayer's are those of the lone sheet. A crystal's have r²SCAN's shift from spin–orbit coupling, which nothing else has, and a glass's lie in the tails of its bands. Against 10 measured activation energies of H₂'s reaction with dangling bonds and of the H's loss, with zero-point terms, HSE06 was 0.35 eV off on average (16% of their size). That missed our marks, but beat predicting no change between like cases. The others' mean misses were: HISS 0.36 eV (17%), r²SCAN 0.39 eV (18%). At the Si and Ge of a channel, its barriers counted from H₂ in the gas were on average 0.33 eV too low (21%), and its energies to free an H atom 0.48 eV too high (18%). Some of the measured barriers count from H₂ dissolved in the oxide, which could move that first error by 0.1 eV (6%) either way. Those are all in Si, SiGe, SiC or SiO₂, and no other material's, passivant's or step's energy was checked. r²SCAN's anharmonic X–H stretches were on average 2.6% from 12 measured ones, some of them on free surfaces. That failed our check, as it did no better between like cases than predicting no change. Against 10 measured levels of dangling bonds at Si and SiC under SiO₂, HSE06 was 0.58 eV off on average (28% of the gap). That failed our check, as it did no better between like cases than predicting no change. On Si its +1/0 levels were on average 0.31 eV too low (28%), and its 0/−1 levels 0.13 eV too high (12%). On SiC those of a C adatom over a second-layer C, which may not be the measured centre, were 2.01 eV too high (62%). Against 46 measured levels of main-group defects in bulk crystals, placed in the middle of such stacks' channels, HSE06 gave a value for 43, and was 0.13 eV off on average (7% of the gap). That missed our marks, but beat predicting no change between like cases. Against 24 measured levels of transition metals placed likewise, HSE06 was 0.18 eV off on average (13% of the gap). That passed our check. Against 9 measured levels in insulators, which are less surely assigned, HSE06 gave a value for 7, and was 0.54 eV off on average (8% of the insulator's calculated gap), mostly too low. That missed our marks, but beat predicting no change between like cases. Against 36 measured valence offsets at insulators, HSE06 was 0.73 eV off on average (36% of their size), mostly too low. That missed our marks, but beat predicting no change between like cases. HSE06's isotropic hyperfine couplings were a median of 22% from 9 measured ones. That missed our marks, but beat predicting no change between like cases. For HfO₂/SiO₂ on Si₀.₇₅Ge₀.₂₅(001), the HSE06 barrier for holes from amorphous HfO₂ into amorphous SiO₂, as a mean over its interfaces, is 0.54 eV (53%) under the median of 2 laboratories' measurements. "], "members": [{"member": "a dangling bond on Si, backed by one Ge, one O and one Si, at H102, 0.6 Å into the Si₀.₇₅Ge₀.₂₅ from interface 1, the upper (001) face of Si₀.₇₅Ge₀.₂₅ under SiO₂", "note": "The stack was built round an H atom at this site, so a larger passivant may have less room than one that was there as the insulator grew.", "HSE06": -2.38, "HISS": -2.62, "r²SCAN": -2.46}, {"member": "a dangling bond on Si, backed by two Ge and one O, at H114, 0.4 Å into the Si₀.₇₅Ge₀.₂₅ from interface 4, the lower (001) face of Si₀.₇₅Ge₀.₂₅ under SiO₂", "note": "The stack was built round an H atom at this site, so a larger passivant may have less room than one that was there as the insulator grew.", "HSE06": -2.8, "HISS": -3.03, "r²SCAN": -2.82}, {"member": "a dangling bond on Si, backed by two Ge and one Si, at H116, 0.6 Å into the Si₀.₇₅Ge₀.₂₅ from interface 4, the lower (001) face of Si₀.₇₅Ge₀.₂₅ under SiO₂", "note": "The stack was built round an H atom at this site, so a larger passivant may have less room than one that was there as the insulator grew. In HSE06 the passivant isn't only a cap, as it also bonds to other atoms: in charge 0, Si131. Such a charge's energies aren't those of one bond.", "HSE06": -1.74, "HISS": -1.89, "r²SCAN": -1.77}, {"member": "a dangling bond on Si, backed by two Si and one Ge, at H104, 0.5 Å into the Si₀.₇₅Ge₀.₂₅ from interface 1, the upper (001) face of Si₀.₇₅Ge₀.₂₅ under SiO₂", "note": "The stack was built round an H atom at this site, so a larger passivant may have less room than one that was there as the insulator grew.", "HSE06": -2.4, "HISS": -2.6, "r²SCAN": -2.39}], "agreement": {"margin": 0.05, "all methods": {"on_each_member's_sign": {"agree": 4, "disagree": 0}, "on_each_pair's_order": {"agree": 5, "disagree": 0, "too_close_to_tell": 1}}, "HISS against HSE06": {"on_each_member's_sign": {"agree": 4, "disagree": 0}, "on_each_pair's_order": {"agree": 5, "disagree": 0, "too_close_to_tell": 1}, "mean_difference": -0.205, "mean_absolute_difference_as_percent_of_the_mean_size": 8.8, "mean_absolute_difference_in_changes_between_members_as_percent_of_their_mean_size": 9.4}, "r²SCAN against HSE06": {"on_each_member's_sign": {"agree": 4, "disagree": 0}, "on_each_pair's_order": {"agree": 5, "disagree": 0, "too_close_to_tell": 1}, "mean_difference": -0.03, "mean_absolute_difference_as_percent_of_the_mean_size": 1.5, "mean_absolute_difference_in_changes_between_members_as_percent_of_their_mean_size": 8.7}}}]}